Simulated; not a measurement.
{"formula": "FeNb4Se8", "space_group": "P6_3/mmc", "property": "relaxed structure and formation energy", "method": {"name": "r²SCAN", "program": "dft", "known_error": "On magnetic metals in our tests, it missed measured formation enthalpies by 0.08 eV per atom and volumes by 2% on average. Its competing phases and elements may have used any of our builds. Put on one zero, their energies agreed within 0.13 meV per atom in nine of ten, but about one magnetic run in fifty ended in another state."}, "notes": ["A learned potential took the relaxation's first steps, and DFT finished it. No distortion of lower symmetry was looked for, except any that an order of spins or orbitals brings, so the crystal may be unstable against one.", "The hull is built from a list of measured and predicted phases of these elements, in the same method. Most of those were relaxed by a learned potential and then loosely by DFT, which in a few left the potential's cell as it was.", "In our tests the cohesive energies of 22 transition metals missed by 0.4 eV per atom on average, and a compound carries its elements' errors in proportion.", "The states at the Fermi level are averaged over about 0.1 eV.", "A label such as Nb1 counts that element's sites, in the structure's order.", "The formation energy is relative to ferromagnetic bcc Fe, bcc Nb and trigonal Se.", "Our list of phases has no other structure of this formula, so none was compared.", "The relaxed crystal is itself among the listed phases, one from the Materials Project.", "Without a U, r²SCAN can turn an insulating sulfide or selenide with moments into a metal, as r²SCAN did GaV₄S₈ in our tests, though most such metals had no gap in HSE06 either.", "r²SCAN can give a metal moments that are too large, or that the real one lacks, and can choose the wrong order."], "caution": "Some of these results are doubtful; see the notes after them.", "structure": {"cell": {"a": 6.978, "c": 12.857}, "sites": [["Fe", "2a", 0, 0, 0], ["Nb", "2b", 0, 0, 0.25], ["Nb", "6h", 0.4914, 0.9828, 0.25], ["Se", "4f", "1/3", "2/3", 0.1161], ["Se", "12k", 0.168, 0.336, 0.6223]], "relaxed_in": "r²SCAN", "before_relaxation": {"source": "a calculated one from the Materials Project", "space_group": "P6_3/mmc", "cell": {"a": 6.998, "c": 12.867}, "sites": [["Fe", "2a", 0, 0, 0], ["Nb", "2b", 0, 0, 0.25], ["Nb", "6h", 0.4913, 0.9826, 0.25], ["Se", "4f", "1/3", "2/3", 0.1157], ["Se", "12k", 0.1681, 0.3362, 0.622]]}}, "values": {"formation_energy_eV_per_atom": -0.956, "energy_above_hull_meV_per_atom": 0, "cohesive_energy_eV_per_atom": 4.85, "band_gap_eV": 0.0, "states_at_fermi_level_per_eV_per_atom": 0.41, "unenhanced_sommerfeld_coefficient_mJ_per_K2_per_mol_of_atoms": 0.96, "density_g_per_cm3": 6.49, "volume_Å3_per_atom": 20.85, "magnetic_order": "ferromagnetic", "kind_of_order_is_decided_in_this_method": true, "net_moment_μB_per_formula_unit": 3.2, "dimensions_of_bonding": 3, "is_polar": false, "nearest_neighbours_Å": {"Fe–Se": 2.57, "Nb–Se": 2.57}, "neighbours": {"Fe": "6 Se at 2.57 Å and 2 Nb at 3.21 Å [FeSe₆ octahedron, angles 86 to 94°]", "Nb1": "6 Se at 2.61 Å, 2 Fe at 3.21 Å and 6 Nb at 3.49 Å [NbSe₆ trigonal prism]", "Nb2": "6 Se (2 at 2.57 and 4 at 2.63 Å) and 4 Nb (2 at 3.31 and 2 at 3.49 Å) [NbSe₆ trigonal prism]", "Se1": "3 Nb at 2.57 Å", "Se2": "1 Fe at 2.57 Å and 3 Nb (1 at 2.61 and 2 at 2.63 Å)"}, "lowest_mixture_of_other_formulas": [{"formula": "FeNb3Se6", "space_group": "P6_322", "share_of_atoms": 0.769, "formation_energy_eV_per_atom": -0.929, "structure_is_from": "the Materials Project"}, {"formula": "NbSe2", "space_group": "P6_3/mmc", "share_of_atoms": 0.231, "formation_energy_eV_per_atom": -1.006, "structure_is_from": "the Materials Project"}], "energy_above_that_mixture_meV_per_atom": -10}, "measured": ["Measured: band gap 0 eV (metallic, no gap)."], "notes_on_the_results": {"notes": ["Through its 6 Se, Fe shares faces with 2 Nb, and corners with 12 Nb. Through its 6 Se, Nb1 shares faces with 2 Fe, and edges with 6 Nb. Through its 6 Se, Nb2 shares edges with 6 Nb, and corners with 4 Fe.", "A distortion to a lower symmetry shifts atoms by up to 0.02 Å, which is averaged out in the structure that is given."]}, "run_times": {"relaxation_and_ground_state": ["The learned potential PET-OMat, first guess at the structure, which DFT may not use (26 atoms): 10 s on 4 vCPUs (AMD EPYC).", "r²SCAN single point, 2 runs (26 atoms, spin-polarised): 2.2 min (108 k-points, light settings) and 2.9 min (32 k-points) on 4 vCPUs.", "r²SCAN relaxation, 2 runs (26 atoms, spin-polarised): 86 s (108 k-points, 7 steps) and 10 min (81 k-points, 8 steps) on 4 vCPUs.", "r²SCAN relaxation, 2 runs (spin-polarised): 1.8 min (26 atoms, 180 k-points, 6 steps) and 2.2 min (52 atoms, 54 k-points, 7 steps) on 16 vCPUs.", "r²SCAN relaxation, 2 runs (26 atoms, spin-polarised): 7 s (81 k-points, 8 steps) and 8 s (180 k-points, 4 steps) on one H100 GPU.", "r²SCAN single point, 16 runs: from 31 s (26 atoms, 108 k-points, light settings) to 18 min (52 atoms, 72 k-points, spin-polarised, light settings) on 4 vCPUs, summing to 66 min.", "r²SCAN single point, 4 runs (52 atoms, spin-polarised): from 59 s (54 k-points, light settings) to 2.5 min (90 k-points) on 16 vCPUs, summing to 8.1 min.", "r²SCAN single point with band energies (26 atoms, 180 k-points, bands at 113 k-points, spin-polarised): 4.0 min on 16 vCPUs (Intel Xeon).", "Together these used 9.8 vCPU-hours and 15 s of an H100."]}}